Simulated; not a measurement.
{"formula": "Sr2AgAuO4", "space_group": "C2/m", "property": "surface energy and band edges", "of": {"face": "(0 1 0)", "termination": "half a plane of Sr, with O at 0.34 Å beneath it as cut"}, "method": {"name": "r²SCAN on a slab, with HSE06 for the band edges that are marked so", "program": "dft", "known_error": "In our tests on ten faces, ionisation energies were on average 0.4 eV off in HSE06 and 0.8 in r²SCAN, and up to 1.1 and 1.7 too low (MgO), and seven faces' affinities 0.3 and 0.4 eV off on average, and up to 0.9 and 1.2; the surface energy is untested."}, "notes": ["The cut leaves half of one plane on each side, and a face that ends in a whole plane can have very different values.", "The slab is bare and stoichiometric. A learned potential (PET-OMat) chose its cut and starting positions, from which r²SCAN relaxed it, with its middle held. A reconstruction may have been missed.", "The values leave out spin–orbit coupling.", "The remaining notes are on the crystal's structure and ground state.", "r²SCAN puts Cu's and Ag's filled d levels too high, so such a compound's gap is typically 0.8 to 1.5 eV too narrow, and can close."], "structure": {"cell": {"a": 7.261, "b": 9.529, "c": 3.612, "beta": 91.42}, "sites": [["Ag", "2a", 0, 0, 0], ["Sr", "4f", 0.25, 0.25, 0.5], ["Au", "2b", 0, 0.5, 0], ["O", "4g", 0, 0.2855, 0], ["O", "4i", 0.2509, 0, 0.73]], "relaxed_in": "r²SCAN", "starting_structure": "a calculated one, made by putting other elements into a structure from the Materials Project or the Crystallography Open Database and relaxing it with the learned potential PET-OMat", "slab": {"atoms": 80, "thickness_A": 23.8, "surface_cell": {"a": 7.26, "b": 7.22, "gamma": 91.4}}}, "values": {"surface_energy_J_per_m2": 1.24, "ionisation_energy_eV": 2.49, "electron_affinity_eV": 0.79, "ionisation_energy_hse06_eV": 2.91, "electron_affinity_hse06_eV": 0.33, "gap_at_face_eV": 1.71, "tensile_surface_stress_averaged_over_directions_N_per_m": -0.1, "outer_atoms_move_out_from_slab_middle_A": {"Sr": -0.28}}, "ground_state": {"method": "r²SCAN", "program": "dft", "energy_above_hull_meV_per_atom": 22, "magnetic_order": "none"}, "notes_on_the_results": {"notes": ["The cut breaks 22.9 Sr–O (2.52 to 2.61 Å) bonds per nm², besides 7.6 Ag–O (2.72 Å) contacts, for the two new faces together.", "Another cut of this face gives 1.13 J/m², as the mean of its two sides."]}, "run_times": {"this_property": ["The learned potential PET-OMat, first guess at the structure, which DFT may not use (8 atoms): 6 s on 4 vCPUs (AMD EPYC).", "The learned potential PET-OMat, screening and relaxations of candidate slabs, 3 runs (at most 128 atoms): from 33 s (1 face) to 4.6 min (12 faces) on 16 vCPUs, summing to 6.9 min.", "r²SCAN relaxation in a fixed cell, 9 runs (cell with vacuum): from 16 s (40 atoms, 9 k-points, 6 steps) to 1.7 min (56 atoms, 36 k-points, 6 steps) on 16 vCPUs, summing to 6.8 min.", "r²SCAN single point, 12 runs: from 12 s (40 atoms, 9 k-points, cell with vacuum) to 1.7 min (40 atoms, 64 k-points, cell with vacuum) on 16 vCPUs, summing to 7.1 min.", "r²SCAN single point, 6 runs: from 12 s (8 atoms, 108 k-points) to 30 s (48 atoms, 4 k-points, cell with vacuum) on 4 vCPUs (Intel Xeon), summing to 2.1 min.", "r²SCAN single point with band energies, 4 runs (cell with vacuum): from 34 s (64 atoms, 9 k-points, bands at 20 k-points) to 2.1 min (40 atoms, 32 k-points, bands at 35 k-points) on 16 vCPUs, summing to 5.5 min.", "r²SCAN single point with band energies, 2 runs (8 atoms, bands at 1 k-point): 7 s (54 k-points) and 9 s (96 k-points) on 4 vCPUs (Intel Xeon).", "HSE06 single point with band energies (8 atoms, 96 k-points, bands at 4 k-points): 28 s on 16 vCPUs (AMD EPYC).", "HSE06 single point, 4 runs (cell with vacuum): from 51 s (24 atoms, 15 k-points) to 2.2 min (40 atoms, 9 k-points) on 16 vCPUs (Intel Xeon), summing to 4.9 min.", "Together these used 8.6 vCPU-hours.", "These runs were for 4 cuts of its faces together."]}}